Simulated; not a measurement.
{"formula": "YFe5", "space_group": "P6/mmm", "property": "surface energy and work function", "of": {"face": "(1 0 -1 0)", "terminations": ["Fe, with 2 Fe at 0.74 Å beneath it as cut", "YFe, with Fe at 1.48 Å beneath it as cut"]}, "method": {"name": "r²SCAN on a slab", "program": "dft", "known_error": "In our r²SCAN tests on four faces of Fe and Ni, work functions were 0.25 to 1.0 eV too low, and Fe's mean surface energy matched measurement; other magnets' are untested."}, "notes": ["The slab was started in the crystal's magnetic order, and no other was tried at the face.", "The surface stress is rough: in our test on one face of a metal, it went from 0.8 to 1.9 N/m with the mesh and the thickness.", "The moments are sizes, for each element's outermost atoms, however deep those lie. Each is within a sphere whose radius is about 0.4 of its atom's shortest bond, so a change in that bond at the face changes the value by that alone.", "The cut breaks 34.7 Y–Fe (2.96 to 3.23 Å) and 24.8 Fe–Fe (2.46 to 2.96 Å) bonds per nm², for the two new faces together.", "The slab's two sides differ, so its energy and stress are their means, and any pair of numbers is in the order of the terminations.", "The slab is bare and stoichiometric. A learned potential (PET-OMat) chose its cut and starting positions, from which r²SCAN relaxed it, with its middle held. A reconstruction may have been missed, and no other thickness was tried.", "The remaining notes are on the crystal's structure and ground state.", "r²SCAN puts the magnetic metals Cr, Fe and Co too low in energy beside many of their compounds, so one that has been made can seem unstable, most of all where that element is among its competing phases.", "r²SCAN can give a metal moments that are too large, or that the real one lacks, and can choose the wrong order."], "structure": {"cell": {"a": 5.132, "c": 3.929}, "sites": [["Y", "1a", 0, 0, 0], ["Fe", "2c", "1/3", "2/3", 0], ["Fe", "3g", 0.5, 0, 0.5]], "relaxed_in": "r²SCAN", "starting_structure": "a calculated one from the Materials Project", "slab": {"atoms": 18, "thickness_A": 13.3, "surface_cell": {"a": 3.93, "b": 5.13, "gamma": 90.0}}}, "values": {"mean_surface_energy_J_per_m2": 1.89, "work_function_eV": [4.11, 3.17], "mean_tensile_surface_stress_averaged_over_directions_N_per_m": 1.1, "outer_atoms_move_out_from_slab_middle_A": [{"Fe": -0.01}, {"Y": -0.13, "Fe": -0.09}], "moment_within_spheres_of_topmost_atoms_μB": [{"Fe": 3.03, "Y": 0.37}, {"Fe": 3.05, "Y": 0.23}], "their_moment_within_spheres_in_the_crystal_μB": [{"Fe": 2.69, "Y": 0.37}, {"Fe": 2.77, "Y": 0.37}]}, "ground_state": {"method": "r²SCAN", "program": "dft", "energy_above_hull_meV_per_atom": 21, "magnetic_order": "ferromagnetic"}, "run_times": {"this_property": ["The learned potential PET-OMat, first guess at the structure, which DFT may not use (6 atoms): 11 s on 4 vCPUs (Intel Xeon).", "The learned potential PET-OMat, screening and relaxations of candidate slabs, 3 runs (at most 96 atoms): from 38 s (1 face) to 2.3 min (12 faces) on 16 vCPUs (Intel Xeon), summing to 3.6 min.", "r²SCAN relaxation in a fixed cell, 5 runs (spin-polarised, cell with vacuum): from 29 s (18 atoms, 64 k-points, 4 steps) to 6.3 min (48 atoms, 24 k-points, 6 steps) on 16 vCPUs (AMD EPYC), summing to 12 min.", "r²SCAN single point, 7 runs (spin-polarised): from 23 s (6 atoms, 2,783 k-points) to 6.5 min (48 atoms, 54 k-points, cell with vacuum) on 16 vCPUs (AMD EPYC), summing to 17 min.", "r²SCAN single point, 2 runs (6 atoms, spin-polarised): 17 s (2,057 k-points) and 76 s (2,310 k-points) on 4 vCPUs (AMD EPYC).", "Together these used 8.9 vCPU-hours.", "These runs were for 5 cuts of its faces together."]}}